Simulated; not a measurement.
{"formula": "Ti3Co2Ir", "space_group": "P4/mmm", "property": "relaxed structure and formation energy", "method": {"name": "r²SCAN", "program": "dft", "known_error": "On magnetic metals in our tests, it missed measured formation enthalpies by 0.08 eV per atom and volumes by 2% on average. Its competing phases and elements may have used any of our builds. Put on one zero, their energies agreed within 0.13 meV per atom in nine of ten, but about one magnetic run in fifty ended in another state."}, "notes": ["A learned potential took the relaxation's first steps, and DFT finished it. No distortion of lower symmetry was looked for, except any that an order of spins or orbitals brings, so the crystal may be unstable against one.", "The values with spin–orbit coupling rest on a further run, with no atom moved and the spins started along c. All the others leave it out.", "The hull is built from a list of measured and predicted phases of these elements, in the same method. Most of those were relaxed by a learned potential and then loosely by DFT, which in a few left the potential's cell as it was.", "In our tests the cohesive energies of 22 transition metals missed by 0.4 eV per atom on average, and a compound carries its elements' errors in proportion.", "The states at the Fermi level are averaged over about 0.1 eV.", "A label such as Ti1 counts that element's sites, in the structure's order.", "The formation energy is relative to ω-Ti (lower in r²SCAN than its usual form), ferromagnetic fcc Co (lower in r²SCAN than its usual form) and fcc Ir.", "Our list of phases has no other structure of this formula, so none was compared.", "r²SCAN puts the magnetic metals Cr, Fe and Co too low in energy beside many of their compounds, so one that has been made can seem unstable, most of all where that element is among its competing phases. In our tests, the formation energies of CoSb, Co₂P, Zr₂Co, HfCo₂, FeGe, FeSi and Cr₃Si lay about 0.1 to 0.2 eV per atom above measured ones, but those of Pt's alloys with Cr or Fe (CrPt₃, FePt, FePt₃ and Fe₃Pt) lay about as far below.", "r²SCAN can give a metal moments that are too large, or that the real one lacks, and can choose the wrong order."], "caution": "Some of these results are doubtful; see the notes after them.", "structure": {"cell": {"a": 3.017, "c": 9.143}, "sites": [["Ti", "1a", 0, 0, 0], ["Ti", "2g", 0, 0, 0.3223], ["Co", "2h", 0.5, 0.5, 0.165], ["Ir", "1d", 0.5, 0.5, 0.5]], "relaxed_in": "r²SCAN", "before_relaxation": {"source": "a calculated one from the Alexandria database", "space_group": "P4/mmm", "cell": {"a": 2.959, "c": 9.429}, "sites": [["Ti", "1a", 0, 0, 0], ["Ti", "2g", 0, 0, 0.3183], ["Co", "2h", 0.5, 0.5, 0.161], ["Ir", "1d", 0.5, 0.5, 0.5]]}}, "values": {"formation_energy_eV_per_atom": -0.601, "energy_above_hull_meV_per_atom": 24, "cohesive_energy_eV_per_atom": 5.71, "band_gap_eV": 0.0, "states_at_fermi_level_per_eV_per_atom": 0.65, "unenhanced_sommerfeld_coefficient_mJ_per_K2_per_mol_of_atoms": 1.52, "density_g_per_cm3": 9.05, "volume_Å3_per_atom": 13.87, "magnetic_order": "ferromagnetic", "kind_of_order_is_decided_in_this_method": false, "net_moment_μB_per_formula_unit": 2.54, "formation_energy_with_spin_orbit_eV_per_atom": -0.6, "band_gap_with_spin_orbit_eV": 0.0, "states_at_fermi_level_with_spin_orbit_per_eV_per_atom": 0.65, "dimensions_of_bonding": 3, "is_polar": false, "nearest_neighbours_Å": {"Ti–Co": 2.57, "Ti–Ir": 2.68}, "neighbours": {"Ti1": "8 Co at 2.61 Å and 6 Ti (2 at 2.95 and 4 at 3.02 Å)", "Ti2": "4 Co at 2.57 Å, 4 Ir at 2.68 Å and 6 Ti (1 at 2.95, 4 at 3.02 and 1 at 3.25 Å)", "Co": "8 Ti (4 at 2.57 and 4 at 2.61 Å), 5 Co at 3.02 Å and 1 Ir at 3.06 Å", "Ir": "8 Ti at 2.68 Å, 4 Ir at 3.02 Å and 2 Co at 3.06 Å"}, "lowest_mixture_of_other_formulas": [{"formula": "Ti2CoIr", "space_group": "Fm-3m", "share_of_atoms": 0.667, "formation_energy_eV_per_atom": -0.734, "structure_is_from": "the Materials Project"}, {"formula": "TiCo", "space_group": "Pm-3m", "share_of_atoms": 0.333, "formation_energy_eV_per_atom": -0.408, "structure_is_from": "the Materials Project"}], "energy_above_that_mixture_meV_per_atom": 24}, "notes_on_the_results": {"notes": ["The magnetic order is undecided, since the lowest states are too close to rank with confidence."]}, "run_times": {"relaxation_and_ground_state": ["The learned potential PET-OMat, first guess at the structure, which DFT may not use (6 atoms): 7 s on 4 vCPUs (Intel Xeon).", "r²SCAN single point, 17 runs: from 4 s (6 atoms, 384 k-points, light settings) to 28 s (12 atoms, 192 k-points, spin-polarised, light settings) on 4 vCPUs, summing to 3.4 min.", "r²SCAN single point, 3 runs (spin-polarised): from 14 s (12 atoms, 512 k-points) to 2.6 min (24 atoms, 256 k-points) on 16 vCPUs (Intel Xeon), summing to 3.2 min.", "r²SCAN relaxation, 3 runs (spin-polarised): from 7 s (6 atoms, 486 k-points, 5 steps) to 44 s (24 atoms, 108 k-points, 5 steps) on 16 vCPUs (AMD EPYC), summing to 64 s.", "r²SCAN relaxation (6 atoms, 432 k-points, spin-polarised, 6 steps): 33 s on 4 vCPUs (Intel Xeon).", "r²SCAN single point with band energies (6 atoms, 1,024 k-points, bands at 247 k-points, spin-polarised): 11 s on 16 vCPUs (AMD EPYC).", "r²SCAN single point with density of states (6 atoms, 200 k-points, 1,600-point k-mesh for the density of states, spin-polarised): 24 s on 4 vCPUs (Intel Xeon).", "r²SCAN+SOC single point with density of states (6 atoms, 200 k-points, 1,600-point k-mesh for the density of states): 16 s on 16 vCPUs (AMD EPYC).", "Together these used 93 vCPU-minutes."]}}